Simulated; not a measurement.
{"formula": "RbU(SO4)2", "space_group": "P6_3/mmc", "property": "Bader charges", "method": {"name": "r²SCAN+U (U = 1 eV on uranium), with Bader's analysis of the density", "program": "our DFT code", "known_error": "In our tests on over 100 crystals, our DFT code's and VASP's mean charges of an element differed by 0.01 e in the median, and by about 0.3 e at most, in perchlorates, where our DFT code's match a calculation with all the electrons."}, "notes": ["A Bader charge is not an oxidation state: in a salt it's usually smaller, and in an alloy it also counts how the atoms share the space.", "Our own script averages the atoms' charges, and gives any maximum of the density on a bond between two like atoms of a non-metal or metalloid to those atoms.", "The values leave out spin–orbit coupling.", "The remaining notes are on the crystal's structure and ground state.", "A real form can lie above another if it is made at high pressure or temperature. DFT can also misrank two forms, as r²SCAN puts rutile above anatase, and hcp Co above bcc.", "The ground state's moments on uranium are the spins alone, without the orbital moments that spin–orbit coupling brings. The real moments on uranium, and their order, may be quite different, or they may vanish.", "In our tests on UO₂, CeO₂ and CeF₃, the gap in r²SCAN+U was about 1 to 3 eV too narrow (against the measured gaps in Chen and Kaltsoyannis, J. Phys. Chem. C 126, 11426, 2022; Lukens et al., Chemical Science, 2023; and Itoh et al., Journal of Luminescence, 2009).", "With spin–orbit coupling a gap in r²SCAN+U is usually too narrow, so it needn't be nearer the real one than the gap without.", "r²SCAN+U can choose the wrong magnetic order, or give one to a crystal that really has none."], "caution": "The crystal's structure or ground state is in some doubt; see the notes after the results.", "values": {"mean_charges_e": {"Rb": 0.92, "U": 2.36, "S": 4.07, "O": -1.43}, "mean_basin_volumes_Å3": {"Rb": 25.5, "U": 19.0, "S": 3.4, "O": 15.1}}, "structure": {"cell": {"a": 5.325, "c": 14.1}, "sites": [["Rb", "2c", "1/3", "2/3", 0.25], ["U", "2a", 0, 0, 0], ["S", "4f", "1/3", "2/3", 0.5967], ["O", "4f", "1/3", "2/3", 0.009], ["O", "12k", 0.1819, 0.3638, 0.6312]], "relaxed_in": "r²SCAN+U (U = 1 eV on uranium)", "starting_structure": "a measured one from the Crystallography Open Database"}, "ground_state": {"method": "r²SCAN+U", "program": "our DFT code", "energy_above_hull_meV_per_atom": 27, "magnetic_order": "ferromagnetic", "kind_of_order_is_decided_in_this_method": false}, "notes_on_the_results": {"notes": ["The remaining notes are on the crystal's structure and ground state.", "Another structure of this formula, in space group P6_3/mmc too, with much the same sites, lies 6 meV per atom below the crystal.", "The magnetic order is undecided, since the lowest states are too close to rank with confidence.", "The gap depends on the order: in r²SCAN+U and on the same k-points, another state, with opposed spins and no net moment, has a gap that is 0.07 eV wider."]}, "run_times": {"this_property": ["Our DFT code, r²SCAN+U single point with Bader charges (24 atoms, 192 k-points, spin-polarised): 41 s on 16 vCPUs (AMD EPYC)."]}}